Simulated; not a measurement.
{"formula": "Na2LiBi", "space_group": "P6_3/mmc", "property": "relaxed structure and formation energy", "method": {"name": "r²SCAN+rVV10", "program": "our DFT code"}, "notes": ["A learned potential took the relaxation's first steps, and DFT finished it. No distortion of lower symmetry was looked for, except any that an order of spins or orbitals brings, so the crystal may be unstable against one.", "The hull is built from a list of measured and predicted phases of these elements, in the same method. Most of those were relaxed by a learned potential and then loosely by DFT, which in a few left the potential's cell as it was.", "Without spin–orbit coupling, which lowers free atoms of Tl, Pb, Bi and Po, the cohesive energy is too high.", "The formation energy is relative to bcc Na, bcc Li and rhombohedral Bi.", "Without spin–orbit coupling, the gap in r²SCAN+rVV10 of a compound of Pb, Bi or Po can be far wider than the real one, as it is in PbTe and Bi₂Te₃.", "With spin–orbit coupling a gap in r²SCAN+rVV10 is usually too narrow, so it needn't be nearer the real one than the gap without."], "caution": "Some of these results are doubtful; see the notes after them.", "values": {"formation_energy_eV_per_atom": -0.546, "energy_above_hull_meV_per_atom": 1, "cohesive_energy_eV_per_atom": 2.15, "band_gap_eV": 0.52, "gap_is_direct": true, "least_direct_gap_eV": 0.52, "density_g_per_cm3": 4.05, "volume_Å3_per_atom": 26.84, "magnetic_order": "none", "formation_energy_with_spin_orbit_eV_per_atom": -0.531, "band_gap_with_spin_orbit_eV": 0.0, "states_at_fermi_level_with_spin_orbit_per_eV_per_atom": null, "dimensions_of_bonding": 3, "is_polar": false, "nearest_neighbours_Å": {"Li–Bi": 2.92, "Na–Na": 3.18}, "neighbours": {"Na": "4 Na (1 at 3.18 and 3 at 3.36 Å), 4 Bi (1 at 3.26 and 3 at 3.32 Å) and 3 Li at 3.32 Å", "Li": "3 Bi at 2.92 Å and 6 Na at 3.32 Å", "Bi": "3 Li at 2.92 Å and 8 Na (2 at 3.26 and 6 at 3.32 Å)"}, "lowest_mixture_of_other_formulas": [{"formula": "Na3Bi", "space_group": "P6_3/mmc", "share_of_atoms": 0.5, "formation_energy_eV_per_atom": -0.495, "structure_is_from": "the Materials Project"}, {"formula": "NaLi2Bi", "space_group": "Fm-3m", "share_of_atoms": 0.5, "formation_energy_eV_per_atom": -0.6, "structure_is_from": "the Materials Project"}], "energy_above_that_mixture_meV_per_atom": 1}, "structure": {"cell": {"a": 5.052, "c": 9.711}, "sites": [["Na", "4f", "1/3", "2/3", 0.586], ["Li", "2b", 0, 0, 0.25], ["Bi", "2c", "1/3", "2/3", 0.25]], "relaxed_in": "r²SCAN+rVV10", "before_relaxation": {"source": "a calculated one, made by putting other elements into a structure from the Materials Project or the Crystallography Open Database and relaxing it with the learned potential PET-OMat", "space_group": "P6_3/mmc", "cell": {"a": 5.109, "c": 9.935}, "sites": [["Na", "4f", "1/3", "2/3", 0.5866], ["Li", "2b", 0, 0, 0.25], ["Bi", "2c", "1/3", "2/3", 0.25]]}}, "notes_on_the_results": {"notes": ["The values with spin–orbit coupling rest on a further run, with no atom moved. All the others leave it out. In our tests on six compounds, our DFT code and VASP differed by 0.01 eV per atom on average in the coupling's effect on the formation energy. Its states at the Fermi level have no value with spin–orbit coupling, since the mesh of k-points doesn't resolve so few.", "With a gap as narrow as this crystal's, r²SCAN+rVV10 can put the wrong valley lowest, as it does in Ge.", "Learned potentials relaxed some other structures of this formula and put them higher, and DFT didn't calculate them. The nearest is in space group Fm-3m, and is estimated to lie about 115 meV per atom higher.", "The relaxed crystal is itself among the listed phases, one from OQMD.", "No moments survive from a start with parallel spins.", "The band gap is direct, at Γ.", "With spin–orbit coupling any gap is at most 0.03 eV."], "on_the_method": {"known_error": "On compounds with a large volume per atom in our tests, it missed measured formation enthalpies by 0.06 eV per atom and volumes by 1.7% on average. Its competing phases and elements may have used any of our builds. Put on one zero, their energies agreed within 0.13 meV per atom in nine of ten, but about one magnetic run in fifty ended in another state."}}, "run_times": {"relaxation_and_ground_state": ["The learned potential PET-MAD, first guess at the structure, which DFT may not use (8 atoms): 17 s on 4 vCPUs (Intel Xeon).", "Our DFT code, r²SCAN+rVV10 single point, 3 runs (8 atoms): from 10 s (75 k-points, spin-polarised) to 11 s (75 k-points) on 4 vCPUs (Intel Xeon), summing to 31 s.", "Our DFT code, r²SCAN+rVV10 relaxation (8 atoms, 108 k-points, 5 steps): 12 s on 4 vCPUs (Intel Xeon).", "Our DFT code, r²SCAN+rVV10 single point with band energies (8 atoms, 144 k-points, bands at 84 k-points): 5 s on 16 vCPUs (AMD EPYC).", "Our DFT code, r²SCAN+rVV10 single point with band energies (8 atoms, 144 k-points, bands at 3 k-points): 8 s on 4 vCPUs (Intel Xeon).", "Our DFT code, r²SCAN+rVV10+SOC single point with band energies (8 atoms, 75 k-points, bands at 10 k-points): 5 s on 16 vCPUs (AMD EPYC).", "Our DFT code, r²SCAN+rVV10+SOC single point with density of states (8 atoms, 108 k-points, 864-point k-mesh for the density of states): 35 s on 16 vCPUs (Intel Xeon).", "Together these used 17 vCPU-minutes."]}}